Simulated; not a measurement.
{"formula": "Tl6SI4", "space_group": "P4/mnc", "property": "relaxed structure and ground state", "method": {"name": "revPBE", "program": "dft", "in_general": "The crystal is relaxed with density functional theory in a plane-wave PAW code, using revPBE, a GGA functional, with spin. DFT starts from a learned potential's guess (PET-MAD or PET-OMat) where that lies near the starting structure, and from the starting structure too where the guess goes far. A few collinear magnetic orders are tried wherever a moment survives, and the relaxation keeps the starting symmetry unless such an order lowers it. All this is at 0 K, for perfectly ordered crystals, without zero-point energy, spin–orbit coupling, a Hubbard U or long-range dispersion forces.", "caveats": ["Spin–orbit coupling, which is left out, may narrow this gap. In our tests on 202 insulators with thallium, pooled over methods from PBE and r²SCAN to hybrids and G₀W₀, it took 0.15 eV off the gap in the median, and up to 1.0."]}, "structure": {"cell": {"a": 10.168, "c": 10.295}, "sites": [["Tl", "4e", 0, 0, 0.2892], ["Tl", "8h", 0.0522, 0.2909, 0], ["S", "2a", 0, 0, 0], ["I", "8g", 0.2104, 0.7104, 0.25]], "relaxed_in": "revPBE", "starting_structure": "a measured one from the Crystallography Open Database", "before_relaxation": {"space_group": "P4/mnc", "cell": {"a": 9.176, "c": 9.588}, "sites": [["Tl", "4e", 0, 0, 0.2984], ["Tl", "8h", 0.1076, 0.3101, 0], ["S", "2a", 0, 0, 0], ["I", "8g", 0.1623, 0.6623, 0.25]]}}, "values": {"volume_Å3_per_atom": 48.38, "density_g_per_cm3": 5.51, "formation_energy_eV_per_atom": -0.632, "band_gap_eV": 2.17, "least_direct_gap_eV": 2.17, "magnetic_order": "none"}, "measured": ["Measured at an unlisted temperature: a = 9.176 Å and c = 9.588 Å (Nguyen et al., Chemistry of Materials, 2013; COD 4001792). The relaxed volume is 31.8% larger. In the measured cell, the relaxed fractional coordinates put the farthest atom 0.62 Å from its measured place. One Tl atom's 4 nearest I in the measured crystal lie at a mean of 3.46 Å, and in the relaxed one the same atoms lie at a mean of 3.67 Å. One Tl atom's nearest S in the measured crystal lies at 2.86 Å, and in the relaxed one those two lie 2.98 Å apart. Either the calculation or the measurement may be at fault, since published coordinates are often much less sure than the cell."], "notes_on_the_results": {"notes": ["Relaxed Tl₆SI₄: space group P4/mnc, 22 atoms in the primitive cell, 48.38 Å³ per atom, 5.51 g/cm³", "Neighbours: Tl1 has 1 S at 2.98 Å and 4 I at 3.66 Å. Tl2 has 1 S at 3.00 Å and 4 I (2 at 3.62 and 2 at 3.71 Å). S has 6 Tl (2 at 2.98 and 4 at 3.00 Å). I has 6 Tl (2 at 3.62, 2 at 3.66 and 2 at 3.71 Å).", "DFT ends in this structure from a learned potential's guess, which lay near the starting structure.", "Formation energy: −0.632 eV per atom, from hcp Tl (space group P6_3/mmc), orthorhombic S₈ (space group Fddd) and solid I₂ (space group Cmce).", "Magnetism: no moments survive from a start with parallel spins.", "Band gap (revPBE): 2.17 eV, direct, at Γ. Spin–orbit coupling, which is left out, may narrow this gap. In our tests on 202 insulators with thallium, pooled over methods from PBE and r²SCAN to hybrids and G₀W₀, it took 0.15 eV off the gap in the median, and up to 1.0."]}, "run_times": {"this_calculation": ["revPBE single point (22 atoms, 3×3×3 k-mesh, spin-polarised): 22 s on 4 vCPUs (AMD EPYC).", "revPBE relaxation, 3 runs (22 atoms): from 7 s (36 k-points, 2 steps) to 40 s (3×3×3 k-mesh, 9 steps) on 16 vCPUs, summing to 60 s.", "revPBE single point with band energies (22 atoms, 3×3×3 k-mesh, bands at 30 k-points): 12 s on 16 vCPUs (AMD EPYC).", "revPBE single point with band energies (22 atoms, 3×3×3 k-mesh, bands at 3 k-points): 10 s on 4 vCPUs (AMD EPYC).", "Together these used 21 vCPU-minutes."]}}